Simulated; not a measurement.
{"material": "amorphous SiO₂/largely crystalline HfO₂ with an oxide layer of 75% Mo and 25% In", "family": "dipole layers between amorphous silica and largely crystalline hafnia", "design": {"dopant": "Mo", "codopant": "In", "share": 25}, "added_cations_1e14_per_cm2": {"In": 1.81, "Mo": 5.44}, "method": "Learned potentials made this structure. NEP89 quenched the two films, and PET-MAD relaxed them, and then, with every mass set to 25 u, melted the middle of the stack at 5000 K, held it at 3200 K for 4.5 ps, cooled it to 1400 K in 9 ps and then to 100 K, and relaxed it. r²SCAN at 500 eV (PAW, Γ point, dipole correction) then relaxed it for up to 12 steps, towards 0.12 eV/Å. Atoms tagged 0 stayed where the potentials put them, and those tagged 2 moved as one body. The undoped stacks' and crystalline oxides' values were calculated beforehand in the DFT code, with the same PAW files. A threshold shift is the vacuum step of a blank, which is the same stack with a layer of HfO₂, less this stack's.", "check_against_measurements": "This method missed its check: for six elements, differences between mean shifts were 0.32 V off, where 0.25 was allowed and predicting no change gives 0.44. That supports a large change's direction, and not its size. The other quantities are unchecked. No measured shift was compared for In. No measured shift was compared for Mo.", "limits": "There is no silicon channel, gate metal or fixed charge, and the layer was put at the interface by hand. The potentials have no explicit long-range electrostatics. PET-MAD's energies favour large dipoles more than r²SCAN's do, so it probably exaggerates differences between layers. The slab's free faces can set its gap. The melt's height is fixed by an assumed volume for each oxide, which the added thickness mostly repeats.", "note": "This is one small glass. Its step scatters from glass to glass by 0.6 to 1.2 V, depending on the layer, so only the mean of many is a prediction. A state's shares are as the DFT code divides it among the atoms, and another division would give other shares.", "zero_of_the_shifts": "The blank only adds HfO₂ to HfO₂, which should shift nothing, yet its vacuum step lies 0.26 ± 0.05 V from that of the stack with no layer, for an unknown cause. So the zero of these shifts is unsure by about that much, and those from the blank were mostly more negative than the measured ones.", "threshold_shift_of_all_cells_V": {"mean": -0.289, "standard_error": 0.073, "cells": 125, "mean_from_the_stack_with_no_layer": -0.028}, "r2SCAN": {"vacuum_step_hafnia_less_silica_eV": -1.464, "slab_gap_eV": 2.856, "highest_filled_state_shares": {"O": 0.95, "Si": 0.0, "Hf": 0.04, "Mo": 0.0, "In": 0.01}, "lowest_empty_state_shares": {"O": 0.37, "Si": 0.02, "Hf": 0.02, "Mo": 0.59, "In": 0.0}, "threshold_shift_V": -0.365, "largest_force_left_eV_per_angstrom": 0.15, "dopants": {"In": {"effective_coordination_number": 5.26, "oxygen_bond_angstrom": 2.145, "share_of_its_oxygens_on_Si": 0.18, "share_of_its_oxygens_on_Hf": 0.73}, "Mo": {"effective_coordination_number": 4.08, "oxygen_bond_angstrom": 1.797, "share_of_its_oxygens_on_Si": 0.29, "share_of_its_oxygens_on_Hf": 0.5}}, "Si_O_Si_bridges": 42, "oxygens_on_one_Si": 12, "O_O_bonds": 0}, "structure_from_the_learned_potentials": {"cell_angstrom": [10.5, 10.5, 30.0], "elements": "O O Si O O Si O O O O Si Si O Si O O Si Si Si O Si O O O Si Si O O O O Si Si O O O O Si O O O O O Si O Si Si O Si O O O O Si O O O O O O O O Si O Si Si Si O O Si O O O O O Hf O O O O O O Hf Hf Hf Hf O Hf Hf O O O O O O O Hf O Hf O O O O O O Hf O Hf Hf O O Hf O Hf O O O O O Hf Hf Hf O O Hf O O O Hf O O O Hf Hf O O Hf O O O O Hf Hf O O Mo In O O O O O Mo O O Mo O Mo O O O O O O Mo O O In O O O O O Mo", "tags": "10011100110111100111001010010100011010000001010000110001011001111111010121122121211112211111222221211221122211222122111111112222111221221211222211111111111111111111111111111", "positions_angstrom": [[10.075, 5.015, 11.065], [4.109, 6.675, 7.279], [1.584, 4.051, 7.802], [8.698, 4.984, 18.964], [7.437, 5.479, 10.994], [1.136, 4.656, 10.869], [2.352, 7.379, 5.526], [8.678, 5.124, 7.42], [3.459, 2.363, 9.892], [8.241, 3.696, 9.352], [1.629, 8.667, 6.247], [8.88, 6.003, 11.573], [0.691, 8.028, 12.219], [1.771, 8.986, 9.404], [6.912, 8.668, 12.422], [1.655, 8.47, 7.873], [7.398, 9.168, 8.336], [2.125, 7.35, 11.853], [7.575, 9.901, 11.537], [1.236, 2.63, 14.543], [3.836, 0.393, 6.104], [2.869, 3.189, 7.334], [4.076, 5.645, 14.803], [0.127, 3.354, 7.638], [2.816, 6.55, 14.5], [7.943, 5.652, 6.056], [7.91, 9.407, 5.236], [0.254, 9.198, 9.894], [6.96, 10.434, 7.415], [2.58, 7.992, 10.421], [5.672, 6.67, 7.699], [6.789, 10.482, 5.794], [5.194, 10.15, 5.554], [2.484, 10.41, 9.584], [5.634, 8.473, 14.939], [5.534, 3.272, 6.461], [10.054, 8.643, 11.23], [0.074, 8.82, 5.759], [6.182, 8.06, 8.395], [6.534, 6.389, 6.368], [7.602, 4.289, 5.183], [2.514, 9.981, 5.852], [3.943, 3.288, 6.105], [5.145, 0.74, 10.069], [9.007, 8.393, 5.961], [4.874, 2.248, 10.728], [3.984, 0.674, 7.71], [2.973, 6.073, 6.273], [8.116, 2.613, 7.086], [3.692, 1.853, 5.35], [1.414, 3.238, 11.609], [1.612, 4.47, 9.358], [9.042, 3.619, 7.934], [3.614, 4.779, 5.451], [7.008, 1.477, 5.15], [9.156, 9.42, 21.168], [8.846, 6.849, 5.408], [2.056, 5.762, 11.573], [6.97, 0.75, 12.227], [8.65, 8.45, 7.56], [5.913, 5.393, 8.667], [3.714, 0.861, 9.256], [4.744, 2.082, 12.324], [6.052, 1.665, 13.23], [1.614, 1.456, 15.614], [6.882, 4.556, 9.777], [9.091, 7.417, 10.798], [5.876, 3.441, 10.371], [7.038, 2.917, 5.92], [7.538, 9.691, 9.899], [1.665, 5.462, 7.024], [9.42, 2.332, 12.83], [0.45, 5.974, 24.844], [6.341, 6.242, 13.627], [2.508, 4.19, 20.739], [8.09, 7.715, 22.835], [5.37, 0.72, 23.03], [1.011, 0.54, 12.563], [8.135, 2.463, 24.789], [6.611, 9.187, 20.667], [0.445, 2.474, 24.849], [4.995, 9.638, 19.411], [2.597, 7.587, 20.743], [10.492, 5.953, 19.26], [5.76, 4.599, 14.678], [0.443, 9.477, 24.85], [6.843, 4.214, 24.416], [7.917, 7.562, 20.68], [1.421, 9.316, 20.533], [3.796, 4.168, 19.228], [6.683, 5.996, 21.073], [1.734, 7.125, 18.662], [8.091, 4.212, 22.831], [8.135, 9.46, 24.795], [5.37, 4.22, 23.026], [1.592, 7.725, 24.421], [0.12, 0.722, 23.033], [2.466, 0.705, 20.765], [2.84, 7.731, 22.834], [6.342, 4.128, 19.162], [3.993, 2.472, 21.205], [8.09, 0.712, 22.837], [5.37, 7.723, 23.028], [9.153, 9.568, 17.442], [5.18, 2.491, 19.504], [0.118, 7.724, 23.034], [4.254, 2.47, 23.316], [6.841, 7.715, 24.419], [3.924, 9.46, 21.164], [6.742, 4.89, 16.312], [1.59, 0.724, 24.424], [8.14, 5.959, 24.79], [9.506, 2.469, 23.318], [9.363, 2.865, 20.934], [5.694, 2.468, 24.844], [2.886, 9.476, 24.794], [9.276, 5.946, 21.166], [1.459, 2.44, 21.026], [7.748, 4.29, 20.689], [10.238, 9.636, 19.36], [7.892, 6.048, 17.39], [4.125, 9.41, 17.449], [4.0, 7.716, 19.157], [7.582, 0.538, 20.77], [2.841, 4.223, 22.83], [2.891, 5.975, 24.785], [2.888, 2.478, 24.792], [9.508, 5.969, 23.317], [8.044, 7.262, 15.563], [9.774, 2.684, 17.927], [3.896, 5.986, 21.206], [9.504, 9.472, 23.321], [6.839, 0.715, 24.421], [6.806, 7.143, 18.695], [5.697, 5.968, 24.84], [4.258, 5.971, 23.312], [1.383, 9.407, 17.588], [0.12, 4.219, 23.032], [1.372, 5.994, 20.865], [6.278, 0.684, 19.206], [1.595, 4.222, 24.419], [4.253, 9.472, 23.319], [5.693, 9.468, 24.847], [2.841, 0.729, 22.837], [10.446, 2.419, 19.446], [5.19, 5.862, 19.502], [8.183, 9.756, 14.722], [8.938, 6.271, 13.172], [3.052, 7.5, 13.176], [0.905, 4.079, 19.272], [9.159, 9.804, 11.904], [4.237, 1.609, 15.849], [9.905, 6.052, 17.036], [9.078, 0.784, 19.524], [9.589, 9.742, 15.749], [0.989, 0.902, 19.174], [6.941, 7.84, 14.116], [0.105, 8.446, 15.196], [2.503, 2.057, 16.819], [6.655, 3.073, 13.737], [3.773, 0.762, 19.315], [4.261, 3.138, 15.049], [2.736, 7.543, 15.894], [0.598, 2.156, 12.854], [5.102, 1.955, 17.324], [5.496, 0.898, 14.6], [10.069, 6.38, 14.938], [6.752, 2.422, 20.956], [1.419, 5.79, 14.434], [0.14, 0.754, 15.755], [9.464, 7.738, 19.271], [2.827, 0.499, 15.045], [2.702, 8.296, 17.508]]}, "structure_after_r2SCAN": {"cell_angstrom": [10.5, 10.5, 30.0], "elements": "O O Si O O Si O O O O Si Si O Si O O Si Si Si O Si O O O Si Si O O O O Si Si O O O O Si O O O O O Si O Si Si O Si O O O O Si O O O O O O O O Si O Si Si Si O O Si O O O O O Hf O O O O O O Hf Hf Hf Hf O Hf Hf O O O O O O O Hf O Hf O O O O O O Hf O Hf Hf O O Hf O Hf O O O O O Hf Hf Hf O O Hf O O O Hf O O O Hf Hf O O Hf O O O O Hf Hf O O Mo In O O O O O Mo O O Mo O Mo O O O O O O Mo O O In O O O O O Mo", "tags": "10011100110111100111001010010100011010000001010000110001011001111111010121122121211112211111222221211221122211222122111111112222111221221211222211111111111111111111111111111", "positions_angstrom": [[10.099, 4.977, 11.037], [4.109, 6.675, 7.279], [1.584, 4.051, 7.802], [8.346, 4.352, 18.702], [7.431, 5.455, 10.937], [1.172, 4.667, 10.861], [2.352, 7.379, 5.526], [8.678, 5.124, 7.42], [3.456, 2.409, 9.873], [8.235, 3.676, 9.339], [1.629, 8.667, 6.247], [8.88, 5.966, 11.464], [0.64, 8.017, 12.148], [1.718, 9.078, 9.374], [6.853, 8.365, 12.293], [1.655, 8.47, 7.873], [7.398, 9.168, 8.336], [2.098, 7.418, 11.788], [7.496, 9.693, 11.534], [0.709, 2.173, 14.393], [3.836, 0.393, 6.104], [2.869, 3.189, 7.334], [3.92, 5.183, 14.204], [0.127, 3.354, 7.638], [2.635, 6.096, 14.185], [7.943, 5.652, 6.056], [7.91, 9.407, 5.236], [0.186, 9.219, 9.841], [6.96, 10.434, 7.415], [2.592, 8.199, 10.447], [5.672, 6.67, 7.699], [6.789, 10.482, 5.794], [5.194, 10.15, 5.554], [2.326, 10.556, 9.476], [5.58, 8.027, 14.776], [5.534, 3.272, 6.461], [10.01, 8.608, 11.16], [0.074, 8.82, 5.759], [6.182, 8.06, 8.395], [6.534, 6.389, 6.368], [7.602, 4.289, 5.183], [2.514, 9.981, 5.852], [3.943, 3.288, 6.105], [5.049, 0.701, 10.087], [9.007, 8.393, 5.961], [4.857, 2.234, 10.712], [3.984, 0.674, 7.71], [2.973, 6.073, 6.273], [8.116, 2.613, 7.086], [3.692, 1.853, 5.35], [1.527, 3.333, 11.721], [1.615, 4.394, 9.359], [9.042, 3.619, 7.934], [3.614, 4.779, 5.451], [7.008, 1.477, 5.15], [8.918, 8.544, 20.952], [8.846, 6.849, 5.408], [2.089, 5.868, 11.357], [6.814, 0.48, 12.235], [8.65, 8.45, 7.56], [5.913, 5.393, 8.667], [3.648, 0.901, 9.235], [4.733, 2.089, 12.314], [5.916, 1.39, 13.223], [1.29, 1.002, 15.369], [6.868, 4.525, 9.743], [9.105, 7.361, 10.664], [5.891, 3.393, 10.352], [7.038, 2.917, 5.92], [7.518, 9.644, 9.895], [1.665, 5.462, 7.024], [9.398, 2.185, 12.095], [0.183, 5.12, 24.63], [6.394, 5.819, 13.534], [2.242, 3.355, 20.522], [7.823, 6.861, 22.621], [5.103, -0.134, 22.816], [1.061, 0.489, 12.061], [7.868, 1.609, 24.576], [6.355, 8.401, 20.608], [0.178, 1.62, 24.635], [4.819, 8.729, 19.228], [2.328, 6.737, 20.549], [10.238, 5.13, 19.068], [5.61, 4.243, 14.57], [0.176, 8.623, 24.636], [6.576, 3.36, 24.203], [7.632, 6.76, 20.495], [1.165, 8.486, 20.362], [3.535, 3.306, 19.021], [6.419, 5.157, 20.848], [1.42, 6.347, 18.533], [7.824, 3.358, 22.618], [7.868, 8.606, 24.582], [5.103, 3.366, 22.813], [1.325, 6.871, 24.207], [-0.147, -0.132, 22.819], [2.233, -0.152, 20.542], [2.573, 6.877, 22.62], [6.069, 3.266, 18.971], [3.722, 1.605, 20.99], [7.823, -0.142, 22.623], [5.103, 6.869, 22.815], [8.954, 8.882, 17.275], [4.936, 1.616, 19.315], [-0.149, 6.87, 22.82], [3.988, 1.616, 23.102], [6.574, 6.861, 24.206], [3.676, 8.58, 20.952], [6.398, 4.714, 16.262], [1.323, -0.13, 24.21], [7.873, 5.105, 24.576], [9.239, 1.615, 23.105], [9.115, 2.069, 20.705], [5.427, 1.614, 24.63], [2.619, 8.622, 24.581], [9.019, 5.121, 20.944], [1.199, 1.593, 20.789], [7.497, 3.482, 20.437], [10.018, 8.8, 19.157], [7.743, 5.723, 17.264], [3.908, 8.536, 17.272], [3.71, 6.848, 18.948], [7.345, -0.284, 20.57], [2.574, 3.369, 22.617], [2.624, 5.121, 24.571], [2.621, 1.624, 24.579], [9.241, 5.115, 23.104], [8.016, 6.916, 15.484], [9.512, 1.904, 17.753], [3.642, 5.135, 20.983], [9.237, 8.618, 23.108], [6.572, -0.139, 24.208], [6.441, 6.588, 18.62], [5.43, 5.114, 24.627], [3.991, 5.117, 23.099], [1.17, 8.613, 17.407], [-0.147, 3.365, 22.819], [1.107, 5.152, 20.7], [6.065, -0.195, 18.994], [1.328, 3.368, 24.205], [3.986, 8.618, 23.106], [5.426, 8.614, 24.634], [2.574, -0.125, 22.624], [10.209, 1.579, 19.252], [4.937, 5.008, 19.26], [8.066, 9.291, 14.516], [8.882, 6.252, 13.058], [2.9, 7.384, 13.198], [0.635, 3.278, 19.079], [9.074, 9.673, 11.922], [3.927, 1.206, 15.68], [9.742, 5.36, 16.832], [8.892, -0.044, 19.381], [9.433, 9.11, 15.597], [0.758, 0.07, 18.938], [6.92, 7.461, 13.955], [0.038, 7.912, 15.004], [2.168, 1.582, 16.596], [6.634, 2.662, 13.903], [3.559, -0.148, 19.119], [4.129, 2.846, 15.165], [2.514, 6.673, 15.773], [0.517, 2.016, 12.532], [4.777, 1.158, 17.195], [5.179, 0.538, 14.426], [9.974, 5.855, 14.816], [6.512, 1.579, 20.746], [1.239, 5.343, 13.981], [-0.059, 0.13, 15.645], [9.11, 6.926, 18.977], [2.544, 0.198, 14.69], [2.473, 7.475, 17.361]]}, "run_times": ["melt and quench of 2 cells with the learned potential PET-MAD, 64 runs (173 atoms): 3,303 to 6,552 s each on 4 vCPUs (AMD EPYC).", "r²SCAN relaxation, 128 runs (173 atoms): 122 to 1,024 s each on 16 vCPUs (AMD EPYC, Intel Xeon).", "HSE06 single point, 3 runs (173 atoms): 577 to 1,211 s each on 16 vCPUs (AMD EPYC, Intel Xeon)."]}